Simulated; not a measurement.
{"formula": "LiTi2O4", "space_group": "Fd-3m", "property": "the optical frequencies, with the atoms that move in each", "method": {"name": "lattice dynamics at Γ, starting from the crystal as relaxed in r²SCAN+D4", "program": "our DFT code", "run_in": "r²SCAN+D4", "as_run": ["Our DFT code calculated the vibrations at Γ from displacements in r²SCAN+D4, for the relaxed crystal, in its magnetic order."], "in_general": "The harmonic frequencies at the zone centre of the primitive cell are calculated in the ground state's own method and magnetic order, for a metal or an insulator. They leave out the longitudinal shift, anharmonicity and the rest of the zone, so they can't show that a crystal is stable. Against 15 or more crystals' measurements, r²SCAN's and HSE06's highest frequency was typically 2 or 3% off, more if soft. Our DFT code gives the force constants, or VASP the forces on displaced atoms, from which our own scripts take them. The scripts impose the crystal's symmetry and the acoustic sum rule, and find the modes.", "caveats": ["The ground state's runs didn't search the filling of the open d or f shell, so a state of lower energy, perhaps with a gap, may have been missed."]}, "notes": ["Our DFT code calculated the vibrations at Γ from displacements in r²SCAN+D4, for the relaxed crystal, in its magnetic order."], "values": {"lowest_optical_vibration_at_Γ_in_cm⁻¹": 120, "highest_vibration_at_Γ_without_the_longitudinal_shift_in_cm⁻¹": 642}, "structure": {"origin_choice": 2, "cell": {"a": 8.366}, "sites": [["Li", "8a", 0.125, 0.125, 0.125], ["Ti", "16d", 0.5, 0.5, 0.5], ["O", "32e", 0.2622, 0.2622, 0.2622]], "relaxed_in": "r²SCAN+D4", "starting_structure": "a measured one from the Crystallography Open Database"}, "notes_on_the_results": {"notes": ["Optical vibrations at Γ in cm⁻¹, each with the element that has the largest share of its kinetic energy: 120 (×3, 90% Ti), 207 (×2, 100% Ti), 286 (×3, 63% Ti), 369 (×3, 84% Li), 375 (×3, 90% O), 387 (×3, 52% Li), 394 (×2, 100% O), 408 (×3, 100% O), 423 (×3, 60% O), 473 (×3, 85% O), 476 (×2, 100% O), 509 (81% Ti), 523 (×3, 100% O), 575 (×3, 59% O), 603 (81% O), 642 (100% O).", "Each element's frequency in cm⁻¹, if one of its atoms moved in every primitive cell, all in step, with the other atoms held, as a root mean square over sites and directions: Li 376, Ti 316 and O 453. The root mean square of all the frequencies at Γ, with the three acoustic ones as zero, is 408 cm⁻¹."]}, "run_times": {"this_calculation": ["Our DFT code, r²SCAN+D4 finite-difference Γ-point phonons with their ground state (14 atoms, 9×9×9 k-mesh, spin-polarised): 4.4 min on 16 vCPUs (Intel Xeon)."]}}